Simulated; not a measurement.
{"formula": "AgTaTeO6", "space_group": "P-31c", "property": "phonon spectrum", "method": {"name": "harmonic phonons by finite displacements in r²SCAN", "program": "The DFT code for the forces and phonopy 4.13 for the interpolation, with our own scripts for the force constants and sums", "known_error": "In our tests of r²SCAN on insulators without moments, the highest optical frequency at Γ, without any longitudinal shift, was typically 1.3% from the measured one (91 crystals) and the entropy at 298 K 1.2% (62), with nine in ten within about 6 and 4%, but one soft polar mode was 30% too low."}, "notes": ["The force constants are from frozen waves at 4 distinct wavevectors, on a superlattice that is at least 10 Å across.", "The LO–TO splitting is from Born charges and ε∞ found by perturbation theory with r²SCAN.", "The sums over the modes are given whether or not the crystal survives to each temperature, and leave out anharmonicity and thermal expansion.", "An instability between the calculated wavevectors could be missed, as could a weak one to a uniform strain.", "The Debye temperature is that of a Debye spectrum with the same mean frequency, and can lie far from the usual one, which rests on the sound waves.", "Wavevectors q are in the reciprocal axes of the conventional cell.", "The values leave out spin–orbit coupling.", "The remaining notes are on the crystal's structure and ground state.", "r²SCAN puts Cu's and Ag's filled d levels too high, so such a compound's gap is typically 0.8 to 1.5 eV too narrow, and can close."], "caution": "Some of these results are doubtful; see the notes after them.", "structure": {"cell": {"a": 5.292, "c": 10.195}, "sites": [["Ag", "2b", 0, 0, 0], ["Ta", "2c", "1/3", "2/3", 0.25], ["Te", "2d", "2/3", "1/3", 0.25], ["O", "12i", 0.0089, 0.3876, 0.6446]], "relaxed_in": "r²SCAN", "starting_structure": "a calculated one from the Alexandria database"}, "values": {"has_imaginary_modes": false, "highest_frequency_cm-1": 738, "optical_frequencies_at_gamma_cm-1": [28, 28, 58, 58, 67, 67, 78, 78, 79, 86, 94, 184, 184, 200, 200, 240, 253, 256, 256, 258, 258, 278, 290, 326, 326, 333, 333, 457, 457, 461, 461, 518, 518, 531, 531, 552, 552, 553, 553, 553, 558, 578, 642, 645, 651, 653, 653, 658, 658, 729, 732], "frequencies_at_zone_boundary_cm-1": {"A": [18, 18, 18, 18, 44, 44, 72, 72, 73, 73, 73, 73, 100, 100, 191, 191, 191, 191, 245, 245, 256, 256, 256, 256, 285, 285, 330, 330, 330, 330, 459, 459, 459, 459, 525, 525, 525, 525, 552, 552, 552, 552, 561, 561, 643, 643, 650, 650, 656, 656, 656, 656, 731, 731], "M": [24, 43, 54, 56, 63, 67, 69, 72, 76, 84, 95, 109, 167, 171, 177, 183, 198, 198, 232, 238, 238, 246, 255, 262, 267, 276, 307, 313, 360, 369, 456, 462, 494, 495, 501, 511, 545, 550, 557, 562, 569, 584, 592, 594, 617, 631, 658, 661, 663, 666, 668, 672, 731, 736], "L": [37, 37, 51, 51, 65, 65, 73, 73, 80, 80, 102, 102, 168, 168, 179, 179, 199, 199, 235, 235, 242, 242, 258, 258, 272, 272, 310, 310, 365, 365, 459, 459, 494, 494, 505, 505, 550, 550, 563, 563, 570, 570, 592, 592, 628, 628, 659, 659, 665, 665, 669, 669, 733, 733]}, "dispersion_cm-1": {"(ζ, 0, 0)": {"ζ = 0": [0, 0, 0, 28, 28, 58, 58, 67, 67, 78, 79, 82, 86, 94, 184, 184, 200, 200, 240, 253, 256, 258, 258, 273, 278, 290, 326, 333, 333, 356, 457, 461, 461, 512, 518, 518, 531, 545, 553, 553, 553, 553, 558, 578, 642, 644, 645, 651, 653, 653, 658, 696, 729, 732], "ζ = 1/4": [25, 35, 40, 49, 67, 69, 70, 71, 73, 78, 84, 87, 106, 113, 183, 193, 196, 209, 238, 249, 250, 257, 262, 267, 270, 278, 319, 325, 358, 363, 453, 455, 495, 508, 512, 515, 541, 545, 546, 552, 563, 580, 583, 588, 623, 637, 646, 653, 658, 659, 664, 688, 731, 733], "ζ = 1/2": [24, 43, 54, 56, 63, 67, 69, 72, 76, 84, 95, 109, 167, 171, 177, 183, 198, 198, 232, 238, 238, 246, 255, 262, 267, 276, 307, 313, 360, 369, 456, 462, 494, 495, 501, 511, 545, 550, 557, 562, 569, 584, 592, 594, 617, 631, 658, 661, 663, 666, 668, 672, 731, 736]}, "(ζ, ζ, 0)": {"ζ = 0": [0, 0, 0, 28, 28, 58, 58, 67, 67, 78, 79, 82, 86, 94, 184, 184, 200, 200, 240, 253, 256, 258, 258, 273, 278, 290, 326, 333, 333, 356, 457, 461, 461, 512, 518, 518, 531, 545, 553, 553, 553, 553, 558, 578, 642, 644, 645, 651, 653, 653, 658, 696, 729, 732], "ζ = 1/3*": [41, 41, 64, 64, 74, 74, 76, 76, 98, 99, 101, 101, 174, 174, 183, 188, 188, 190, 208, 208, 245, 245, 271, 271, 277, 285, 297, 297, 363, 372, 463, 463, 488, 489, 503, 513, 543, 543, 565, 573, 573, 576, 581, 581, 628, 628, 659, 659, 669, 671, 674, 674, 730, 730], "ζ = 1/2": [24, 43, 54, 56, 63, 67, 69, 72, 76, 84, 95, 109, 167, 171, 177, 183, 198, 198, 232, 238, 238, 246, 255, 262, 267, 276, 307, 313, 360, 369, 456, 462, 494, 495, 501, 511, 545, 550, 557, 562, 569, 584, 592, 594, 617, 631, 658, 661, 663, 666, 668, 672, 731, 736]}, "(0, 0, ζ)": {"ζ = 0": [0, 0, 0, 28, 28, 58, 67, 67, 75, 78, 78, 79, 94, 102, 184, 184, 200, 200, 240, 253, 256, 256, 258, 258, 278, 290, 326, 326, 333, 333, 457, 457, 461, 461, 518, 518, 531, 531, 553, 553, 553, 553, 558, 564, 642, 645, 648, 651, 653, 653, 658, 658, 729, 732], "ζ = 1/4*": [10, 10, 24, 25, 25, 56, 69, 69, 74, 74, 76, 76, 97, 102, 186, 186, 197, 197, 241, 250, 256, 256, 257, 257, 280, 289, 327, 327, 332, 332, 457, 457, 460, 460, 520, 520, 529, 529, 552, 552, 553, 553, 559, 563, 642, 644, 649, 651, 654, 654, 657, 657, 730, 731], "ζ = 1/2": [18, 18, 18, 18, 44, 44, 72, 72, 73, 73, 73, 73, 100, 100, 191, 191, 191, 191, 245, 245, 256, 256, 256, 256, 285, 285, 330, 330, 330, 330, 459, 459, 459, 459, 525, 525, 525, 525, 552, 552, 552, 552, 561, 561, 643, 643, 650, 650, 656, 656, 656, 656, 731, 731]}}, "density_of_states": {"bin_width_cm-1": 40, "percent_of_modes": [3, 14, 6, 2, 7, 4, 11, 3, 2, 3, 0, 4, 7, 7, 8, 4, 11, 1, 4]}, "mean_frequency_cm-1": 359, "mean_frequency_by_element_cm-1": {"Ag": 72, "Ta": 159, "Te": 244, "O": 459}, "debye_temperature_of_the_mean_frequency_K": 688, "widest_gap_cm-1": 80, "branch_groups": [{"branches": 26, "range_cm-1": [0, 291], "kinetic_energy_percent": {"O": 40, "Ag": 23, "Ta": 21, "Te": 16}}, {"branches": 4, "range_cm-1": [297, 372], "kinetic_energy_percent": {"O": 79, "Te": 17}}, {"branches": 22, "range_cm-1": [452, 696], "kinetic_energy_percent": {"O": 94}}, {"branches": 2, "range_cm-1": [729, 738], "kinetic_energy_percent": {"O": 96}}], "zero_point_energy_meV_per_atom": 66.7, "vibrational_free_energy_meV_per_atom": {"50 K": 66, "100 K": 63, "200 K": 50, "298 K": 30, "600 K": -66, "1000 K": -249}, "vibrational_entropy_J_per_K_mol_atoms": {"50 K": 3.5, "100 K": 8.1, "200 K": 16.1, "298 K": 22.9, "600 K": 37.7, "1000 K": 49.8}, "isochoric_heat_capacity_J_per_K_mol_atoms": {"50 K": 4.8, "100 K": 8.7, "200 K": 14.9, "298 K": 18.8, "600 K": 23.0, "1000 K": 24.2}, "isochoric_specific_heat_at_298_K_J_per_g_K": 0.33, "mean_on_site_force_constant_N_per_m": {"Ag": 37, "Ta": 477, "Te": 709, "O": 231}, "rms_displacement_along_one_axis_at_298_K_Å": null, "rms_displacement_along_one_axis_at_0_K_Å": null, "rms_displacement_by_axis_at_298_K_Å": null}, "ground_state": {"method": "r²SCAN", "program": "dft", "energy_above_hull_meV_per_atom": 36, "magnetic_order": "none"}, "notes_on_the_results": {"notes": ["No mode is imaginary at the wavevectors that were calculated. Between them the interpolation dips to 12i cm⁻¹ in a few modes, which is probably its own error. Calculated directly at q = (1/4, 0, 0), where it gave 12i, the lowest mode is 25 cm⁻¹.", "The optical frequencies at Γ are without the shift of the longitudinal modes, which takes none above the highest.", "The zone's boundary is listed only where a wave doubles the cell. The softest mode there has 38% of its kinetic energy on Ta, 27% on Te, 21% on O and 14% on Ag, and moves the atoms mostly perpendicular to c.", "The displacements are unsettled and may be far off, and the sums at 50 to 200 K are less sure than the rest, since they rest on the longest waves, which the interpolation makes too soft.", "The dispersion's lines are in the reciprocal axes of the conventional cell, and run from Γ up to the wave that doubles the primitive cell. A point with * is interpolated, which is least sure for the lowest branches, and can make a real mode imaginary. At ζ = 0 the longitudinal modes have their shift for that direction. Here the interpolation may well make the lowest modes too soft."]}, "run_times": {"this_property": ["r²SCAN single point, 2 runs (18 atoms): 17 s (144 k-points) and 21 s (96 k-points) on 4 vCPUs (AMD EPYC).", "r²SCAN single point, 62 runs: from 15 s (18 atoms, 144 k-points) to 67 s (72 atoms, 24 k-points) on 16 vCPUs (AMD EPYC), summing to 37 min.", "r²SCAN DFPT permittivity and Born charges with their ground state (18 atoms, 108 k-points, further k-points of its own for the field's response): 44 s on 16 vCPUs (AMD EPYC).", "phonopy, phonon spectrum and thermal properties from given force constants (18 atoms): 5 s on 4 vCPUs (AMD EPYC).", "phonopy, phonon density of states from given force constants (18 atoms): 3 s on 4 vCPUs (AMD EPYC).", "phonopy, phonon dispersion from given force constants (18 atoms): 2 s on 4 vCPUs (AMD EPYC).", "Together these used 10 vCPU-hours."]}}